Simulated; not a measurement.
{"formula": "BaAgAuS2", "space_group": "Cmme", "property": "lattice thermal conductivity", "of": {"temperature_K": 600}, "method": {"name": "the phonons' Boltzmann equation with three-phonon, four-phonon and isotope scattering, and wave-like tunnelling between branches, on forces from r²SCAN", "program": "The DFT code, phono3py 4.13 and FourPhonon 1.3, with our own scripts for the force constants", "known_error": "In our tests near 300 K, some in PBEsol, crystals that were too anharmonic for this method or had imaginary modes came out at 0.3 to 4 times the measured value."}, "notes": ["The crystal is taken as perfectly ordered, and any mixing of its elements on one kind of site, as in a solid solution, would usually lower the conductivity, and greatly if their masses differ widely.", "Wavevectors q are in the reciprocal axes of the conventional cell. After ≡ comes the shortest equivalent one.", "The values leave out spin–orbit coupling.", "The remaining notes are on the crystal's structure and ground state.", "r²SCAN puts Cu's and Ag's filled d levels too high, so such a compound's gap is typically 0.6 to 1.1 eV too narrow, and can close."], "caution": "Some of these results are doubtful; see the notes after them.", "values": {"conductivity_W_per_m_K": null}, "structure": {"cell": {"a": 6.034, "b": 14.048, "c": 5.514}, "sites": [["Ag", "4a", 0.25, 0, 0], ["Ba", "4g", 0, 0.25, 0.2545], ["Au", "4d", 0, 0, 0.5], ["S", "8m", 0, 0.1326, 0.7581]], "relaxed_in": "r²SCAN", "starting_structure": "a calculated one from the Alexandria database"}, "ground_state": {"method": "r²SCAN", "program": "dft", "energy_above_hull_meV_per_atom": 37, "magnetic_order": "none"}, "notes_on_the_results": {"notes": ["The conductivity isn't settled, since in displacements as large as thermal motion's at 600 K the cubic forces are 36.8% of the harmonic ones, and we trust force constants of the lattice at rest only up to 30%. The fitted force constants give no imaginary phonon.", "Its phonons' widths are on average 35.2% of their frequencies, counting none as over 100%, where we trust this perturbation theory only up to 8%. Without four-phonon scattering, whose calculated rates are unsure once they are so high, the mean width would be 15.9%. The solution itself came to 0.33 W/(m K), as a mean over directions. That and the figures below may be far off, and count as no values. In our tests, crystals that were too anharmonic mostly came out at 0.4 to 0.9 times their measured conductivities, but CuI at 4 times. The force constants were fitted to the forces in 128 randomly displaced supercells, with Born charges found by perturbation theory with r²SCAN.", "By direction, the solution came to 0.30 W/(m K) along a, 0.33 along b and 0.37 along c.", "The heat capacity is 1.75 MJ/(m³ K). In displacements as large as classical thermal motion's, the cubic forces are 37% of the harmonic ones. The strongest bonds set that figure, which says little of a loosely held atom. Over all the modes, most of which carry little heat, the phonons' widths are on average 35.2% of their frequencies, and would be 15.9% without four-phonon scattering. Four-phonon collisions make 39% of the scattering of those that carry the heat.", "Half of the heat is carried by phonons below 32 cm⁻¹, and nine tenths below 149, in a spectrum that reaches 351 and whose widest gap runs from 221 to 303. Half is carried by free paths of over 0.91 nm, in modes that hold 1.9% of the heat capacity. Half is carried by phonons that are faster than 1.5 km/s, and half by those that live longer than 0.70 ps. These medians follow whichever modes still carry the heat, so more scattering can raise them.", "By frequency, in steps of 20 cm⁻¹ from zero, the shares of the heat are 31, 24, 7, 10, 7, 5, 4, 4, 2 and 1%, with 5% above 200. By branch, counted from the lowest at each wavevector, the first 6 carry 19, 18, 17, 2, 1 and 0%, and the other 24 together 41%.", "These are the 8 modes with the largest shares of the heat on this mesh of 990 wavevectors, each with its number of equivalent wavevectors, its frequency, speed and lifetime, and their joint share: branch 3 at q = (0, 1/5, 0), ×2, 18 cm⁻¹, 3.8 km/s, 8.5 ps, 4.1%; branch 3 at q = (0, 0, 1/11), ×2, 19 cm⁻¹, 3.3 km/s, 5.3 ps, 2.4%; branch 2 at q = (1/9, 0, 0), ×2, 12 cm⁻¹, 1.8 km/s, 12 ps, 2.0%; branch 3 at q = (1/9, 0, 0), ×2, 19 cm⁻¹, 3.0 km/s, 4.5 ps, 2.0%; branch 3 at q = (0, 1/5, 1/11), ×4, 26 cm⁻¹, 3.2 km/s, 2.6 ps, 1.9%; branch 3 at q = (1/9, 1/5, 0), ×4, 22 cm⁻¹, 2.7 km/s, 3.2 ps, 1.8%; branch 2 at q = (1/9, 1/5, 1/11), ×8, 18 cm⁻¹, 1.8 km/s, 4.2 ps, 1.8%; branch 2 at q = (1/9, 1/5, 0), ×4, 15 cm⁻¹, 1.9 km/s, 5.9 ps, 1.7%. The modes nearest Γ also stand for the longer waves that the mesh misses, so their shares, and those of the lowest frequencies, depend on the mesh. The four-phonon rates are sampled at random, so the lifetime and share of a mode that is scattered mostly that way can be far off.", "It would be 44% higher without four-phonon scattering, the same with one isotope of each element, and the same by relaxation times. Tunnelling between modes gives 54% of it, or 0.18 W/(m K), which is left out of the shares of the heat above. Our own correction for the longest sound waves, which phono3py's mesh samples poorly, gives 5% of the conductivity. In grains of 100 nm, whose walls scatter every phonon, it is 0.33 W/(m K), or 100% as much. That includes 0.18 W/(m K) of tunnelling, which was calculated again with the walls' scattering added to the modes' widths. Of the heat in those grains, tunnelling aside, half is carried below 36 cm⁻¹ and nine tenths below 152, and the lowest three branches carry 52%. With tunnelling, the conductivity within such a grain is 0.30 W/(m K) along a, 0.32 along b and 0.36 along c. Tunnelling isn't calculated again for the mean values without four-phonon scattering and with one isotope of each element, but is held at 0.18 W/(m K).", "By the fitted force constants, the lowest optical mode at Γ is 36 cm⁻¹, moving the atoms mostly along a, with 69% of its kinetic energy on Ba and 25% on Au; and the lowest mode of the waves that double the cell, at the zone-boundary point q = (1, 0, 0) ≡ (0, 1, 0), is 20 cm⁻¹, with 55% of its kinetic energy on Au, 25% on Ba and 20% on S. Under 40 cm⁻¹ the fit can be off by tens of cm⁻¹, and can hide a weak instability. A mode can be low because its atoms are heavy, so these shares needn't show which atom is held most loosely.", "At 600 K its phonons are strongly damped. Heat then also shifts their frequencies, which is left out, and can change the value by a third or more.", "A separate calculation of its harmonic spectrum, by frozen waves, found no imaginary mode at its own wavevectors."]}, "run_times": {"this_property": ["Drawing of randomly displaced supercells: 1 s on 4 vCPUs (AMD EPYC).", "r²SCAN single point, 94 runs: from 6 s (40 atoms, 2×2×2 k-mesh) to 43 s (40 atoms, 12 k-points) on 16 vCPUs, summing to 21 min.", "r²SCAN single point, 38 runs: from 10 s (30 atoms, 2×2×2 k-mesh) to 48 s (30 atoms, 12 k-points) on 4 vCPUs, summing to 10 min.", "r²SCAN DFPT permittivity and Born charges with their ground state (10 atoms, 90 k-points, further k-points of its own for the field's response): 36 s on 16 vCPUs (AMD EPYC).", "phono3py and FourPhonon, phonon Boltzmann transport with three-phonon scattering and randomly sampled four-phonon processes, after a fit of force constants to given forces (10 atoms, 990 three-phonon q-points): 3.7 min on 16 vCPUs (Intel Xeon).", "Together these used 7.3 vCPU-hours."]}}